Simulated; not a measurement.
{"formula": "La2TeF4", "space_group": "R-3m", "property": "refractive index and optical absorption", "method": {"name": "r²SCAN by independent particles, moved to HSE06's gap, without excitons, local fields, phonons or spin–orbit coupling", "program": "dft", "known_error": "In our tests on 54 crystals with direct gaps over 1.2 eV, it missed the refractive index measured below the gap by 3% on average, while Abbe numbers were about a quarter too high, and absorption near the edge was often only half the measured."}, "notes": ["If p, d or f levels of Te form a band edge, spin–orbit coupling mixes them, which can shrink the spread between polarisations. r²SCAN misplaces the f levels of La, so the transitions from or to them are unreliable.", "The onsets share the error of HSE06's gap. In our tests on 150 semiconductors to which it gave 1 to 4 eV, HSE06 missed the measured gap by 0.3 eV on average, and was up to about 1 eV too narrow in ionic ones.", "Coordinates of k are in the reciprocal axes of the conventional cell.", "The remaining notes are on the crystal's structure and ground state.", "The gap of a halide in r²SCAN is typically 25 to 35% too narrow, by our tests.", "With spin–orbit coupling a gap in r²SCAN is usually too narrow, so it needn't be nearer the real one than the gap without."], "caution": "Some of these results are doubtful; see the notes after them.", "values": {"refractive_index_at_long_wavelengths": 2.14, "electronic_permittivity": 4.59, "refractive_index_at_589_nm": 2.25, "refractive_index_at_589_nm_by_polarisation": {"across c": 2.23, "along c": 2.28}, "birefringence_at_long_wavelengths": 0.056, "birefringence_at_589_nm": 0.053, "abbe_number": 14, "onset_of_direct_absorption_at_1_per_μm_eV": 3.22, "onset_above_band_gap_eV": 0.0, "onset_of_direct_absorption_at_10_per_μm_eV": 3.5, "direct_absorption_at_589_nm_per_μm": 0, "efficiency_of_an_ideal_solar_cell_0.5_μm_thick_by_direct_absorption_percent": 2.7}, "structure": {"cell": {"a": 4.229, "c": 24.536}, "sites": [["La", "6c", 0, 0, 0.2384], ["Te", "3a", 0, 0, 0], ["F", "6c", 0, 0, 0.1396], ["F", "6c", 0, 0, 0.4356]], "relaxed_in": "r²SCAN", "starting_structure": "a calculated one from the Alexandria database"}, "ground_state": {"method": "r²SCAN", "program": "dft", "energy_above_hull_meV_per_atom": 0, "magnetic_order": "none"}, "notes_on_the_results": {"notes": ["Every transition is moved up by 0.82 eV, which makes the least direct gap 3.22 eV, as in HSE06. That is also its band gap.", "The transition across r²SCAN's least direct gap, at the zone-boundary point k = (0, 0, 1.5), is allowed: its Kane energy 2|p|²/m is 1.20 eV, as a mean over polarisations (1.8 across c and 0.00 along c). That is summed over the 2 transitions within about 0.03 eV of the lowest.", "Some polarisation reaches 1 per μm at 3.22 eV, and at 3.40 eV all of them do, a spread of 0.18 eV. By axis, it is first reached at 3.22 eV across c and 3.40 eV along c.", "Up to 10 eV, the mean ε₂, smoothed, has peaks of 2.7 at 4.1 eV, 5.7 at 5.6 eV, 7.5 at 6.8 eV and 1.7 at 8.8 eV.", "Spin–orbit coupling, which is left out, narrows the least direct gap by 0.28 eV, and may move the onsets by as much."]}, "run_times": {"this_property": ["HSE06 single point with band energies (7 atoms, 100 k-points, bands at 2 k-points): 14 s on 16 vCPUs (AMD EPYC).", "r²SCAN single point with independent-particle optics, 2 runs (7 atoms, 196 k-points): 10 s (1 k-point for the optics, 36 empty bands) and 4.2 min (50 empty bands) on 4 vCPUs (AMD EPYC).", "Together these used 21 vCPU-minutes."]}}